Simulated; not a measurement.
{"formula": "TaFeRh6", "space_group": "P4/mmm", "property": "magnetic moments under pressure", "method": {"name": "r²SCAN, from cells of slightly less and more volume with the shape and atoms relaxed, at 0 K", "program": "dft", "known_error": "In our tests of r²SCAN on three strongly magnetic metals, the net moment's fall with pressure was within 12% of the measured one in two of them, but three times too small in YFe₂, and in 29 crystals whose d ln m/d ln V was 1 or more, another meta-GGA found no magnetic order in half, and typically differed by a factor of two in the rest."}, "notes": ["The values leave out spin–orbit coupling.", "The remaining notes are on the crystal's structure and ground state.", "r²SCAN puts the magnetic metals Cr, Fe and Co too low in energy beside many of their compounds, so one that has been made can seem unstable, most of all where that element is among its competing phases.", "r²SCAN can give a metal moments that are too large, or that the real one lacks, and can choose the wrong order."], "structure": {"cell": {"a": 5.418, "c": 3.812}, "sites": [["Ta", "1a", 0, 0, 0], ["Fe", "1c", 0.5, 0.5, 0], ["Rh", "2f", 0, 0.5, 0], ["Rh", "4k", 0.2529, 0.2529, 0.5]], "relaxed_in": "r²SCAN", "starting_structure": "a calculated one from the Alexandria database"}, "values": {"log_moment_slope_with_log_volume": 0.58, "hydrostatic_bulk_modulus_GPa": 263}, "ground_state": {"method": "r²SCAN", "program": "dft", "energy_above_hull_meV_per_atom": 15, "magnetic_order": "ferromagnetic"}, "notes_on_the_results": {"notes": ["With 2% less and more volume (steps of 0.02 in ln V), and the shape and atoms relaxed, in the same magnetic order, the pressure changes by +5.53 and −5.01 GPa, which is a bulk modulus of 263 GPa. Each 1% of volume changes a by 0.34% and c by 0.32%.", "The integral of the spin density's size, which is 0.59 μB per atom, changes by −1.16% when squeezed and by +1.18% when stretched, so d ln m/d ln V is 0.58. The net moment changes by −0.034 and +0.035 μB per formula unit."]}, "run_times": {"this_property": ["r²SCAN relaxation in a fixed cell, 5 runs (8 atoms, 784 k-points, spin-polarised): from 13 s (1 step) to 21 s (3 steps) on 16 vCPUs, summing to 84 s."]}}